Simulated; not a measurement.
{"formula": "RbAg2Cl3", "space_group": "Immm", "property": "spin–orbit splittings at the band edges", "method": {"name": "r²SCAN with spin–orbit coupling", "program": "dft", "known_error": "In our tests on 11 semiconductors with no atom heavier than tellurium, r²SCAN's split-off energies were typically 5% under the measured ones (in Carrier and Wei, arXiv:cond-mat/0403409), while its gaps are usually too narrow, and its spin splittings have had only one test against measurement (Sakano et al., arXiv:1205.3005)."}, "notes": ["The bands, and so the gap, were made self-consistent with spin–orbit coupling, with no atom moved.", "The crystal has an inversion, which with time reversal keeps every level twofold, so no band's spins are split.", "Coordinates of k are in the reciprocal axes of the conventional cell.", "The remaining notes are on the crystal's structure and ground state.", "r²SCAN+rVV10 puts Cu's and Ag's filled d levels too high, so such a compound's gap is typically 1 to 2 eV too narrow, and can close."], "structure": {"cell": {"a": 4.072, "b": 5.472, "c": 13.862}, "sites": [["Rb", "2a", 0, 0, 0], ["Ag", "4i", 0, 0, 0.3145], ["Cl", "2c", 0.5, 0.5, 0], ["Cl", "4j", 0.5, 0, 0.1905]], "relaxed_in": "r²SCAN+rVV10", "starting_structure": "a calculated one, made by putting other elements into a structure from the Materials Project or the Crystallography Open Database and relaxing it with the learned potential PET-OMat"}, "values": {"r²SCAN_gap_without_the_coupling_eV": 1.87, "r²SCAN_gap_with_the_coupling_eV": 1.85, "valence_top_at": "zone-boundary point k = (0.5, 0.5, 0)", "conduction_bottom_at": "Γ", "valence_spin_splitting_meV": 0, "valence_spin_splitting_coefficient_α_eV_Å": 0, "conduction_spin_splitting_meV": 0, "conduction_spin_splitting_coefficient_α_eV_Å": 0}, "ground_state": {"method": "r²SCAN+rVV10", "program": "dft", "energy_above_hull_meV_per_atom": 14, "magnetic_order": "none"}, "notes_on_the_results": {"notes": ["Without the coupling, neither edge is a threefold level that lies clear of the other bands, so no split-off energy is given."]}, "run_times": {"this_property": ["r²SCAN single point, 2 runs (6 atoms): 5 s (72 k-points) and 6 s (240 k-points) on 4 vCPUs (AMD EPYC).", "r²SCAN single point with band energies, 2 runs (6 atoms, 72 k-points): 6 s (bands at 79 k-points) and 11 s (bands at 17 k-points) on 4 vCPUs.", "r²SCAN+SOC single point with band energies (6 atoms, 72 k-points, with a search for the band edges over many further k-points): 7 s on 16 vCPUs (Intel Xeon).", "Together these used 3.7 vCPU-minutes."]}}